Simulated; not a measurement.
{"formula": "HfTi4Nb", "space_group": "P2_1/m", "property": "orbital make-up of the electronic states", "method": {"name": "r²SCAN, with Löwdin's projections of the states", "program": "our DFT code", "known_error": "In our tests on 61 crystals, our DFT code and VASP agreed within 0.05 eV on a centre and 1 point on a share nine times in ten, but another choice of orbitals often changes a share by 10 to 60% of itself, and typically moves a centre by 0.1 eV, or by 0.3 for an early metal's d and 0.7 for a metal's p."}, "notes": ["Our DFT code projects the states on free atoms' orbitals, made orthogonal by Löwdin's method, and our own script averages over energy, so counts and shares are approximate.", "A shell's centre is the mean energy of the middle 80% of its filled states, over all its element's atoms, and its marks are the means around their 10% and 90% points. Its count includes its share of the bonds, so a formally empty shell has one too.", "Energies are from the Fermi level, and states are counted down to −17 eV. A shell may have gaps between its marks, so its centre is a mean and needn't be a level. Weight in a distant band can pull a mark far out, and the centre too.", "Densities of states are of both spins, and are converged to about 5%, except beside narrow peaks and in dips. Those at the Fermi level are averaged over about 0.1 eV, so beside a steep edge they take in its tail.", "The rest of the states lies in shells that aren't named, such as most elements' outer s, or in no orbital, as between the atoms. Most metals' empty p shells aren't projected on, so their neighbours' counts and shares take in part of that weight.", "These states are calculated without spin–orbit coupling, which would split Hf 5d.", "The remaining notes are on the crystal's structure and ground state.", "r²SCAN can give a metal moments that are too large, or that the real one lacks, and can choose the wrong order."], "caution": "The crystal's structure or ground state is in some doubt; see the notes after the results.", "structure": {"cell": {"a": 7.522, "b": 3.303, "c": 9.365, "beta": 107.18}, "sites": [["Hf", "2e", 0.1833, 0.25, 0.0525], ["Ti", "2e", 0.4651, 0.25, 0.8711], ["Ti", "2e", 0.513, 0.25, 0.3762], ["Ti", "2e", 0.81, 0.25, 0.6814], ["Ti", "2e", 0.8605, 0.25, 0.2206], ["Nb", "2e", 0.1622, 0.25, 0.5452]], "relaxed_in": "r²SCAN", "starting_structure": "a calculated one from the Alexandria database"}, "values": {"filled_shells": {"Hf 5d": {"electrons_per_atom": 3.2, "centre_eV": -1.41, "lower_mark_eV": -2.9, "upper_mark_eV": -0.3}, "Ti 3d": {"electrons_per_atom": 2.9, "centre_eV": -1.13, "lower_mark_eV": -2.5, "upper_mark_eV": -0.2}, "Nb 4d": {"electrons_per_atom": 4.5, "centre_eV": -1.62, "lower_mark_eV": -2.9, "upper_mark_eV": -0.4}}, "states_at_the_fermi_level_per_eV_per_atom": 1.23, "mean_states_per_eV_per_atom_in_ranges_from_the_fermi_level": {"−1.5 to 0 eV": 1.43, "−0.3 to 0 eV": 1.29, "0 to 0.3 eV": 1.22, "0 to 1.5 eV": 1.11}, "shares_at_the_fermi_level_percent": {"Ti 3d": 58, "Hf 5d": 14, "Nb 4d": 13, "the rest": 16}, "states_at_the_fermi_level_per_eV_per_atom_of_its_element": {"Hf 5d": 1.02, "Ti 3d": 1.07, "Nb 4d": 0.93}}, "ground_state": {"method": "r²SCAN", "program": "our DFT code", "energy_above_hull_meV_per_atom": 82, "magnetic_order": "antiferromagnetic"}, "notes_on_the_results": {"notes": ["Within 1.5 eV of the Fermi level the density of states, per eV and atom and averaged over about 0.1 eV, is highest (1.88) at −0.85 eV. It stays above half of that from −1.28 to +1.13 eV. Within 1.5 eV of the Fermi level it is lowest (0.61) at the upper end of that range.", "The remaining notes are on the crystal's structure and ground state.", "In its magnetic order, a distortion strains the crystal by up to 0.3% and shifts atoms by up to 0.04 Å, which is averaged out in the structure that is given."]}, "run_times": {"this_property": ["Our DFT code, r²SCAN single point with density of states (24 atoms, 120 k-points, 792-point k-mesh for the density of states, spin-polarised): 6.5 min on 16 vCPUs (Intel Xeon)."]}}